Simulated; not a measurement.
{"formula": "Na2VO(P2O7)", "space_group": "P4bm", "property": "refractive index and optical absorption", "method": {"name": "r²SCAN+U by independent particles, moved to HSE06's gap, without excitons, local fields, phonons or spin–orbit coupling", "program": "dft", "known_error": "We have no test on magnets, and in our tests on 54 other crystals with direct gaps over 1.2 eV, it missed the refractive index measured below the gap by 3% on average."}, "notes": ["In a magnet one shift for all transitions is crude, and those within an ion's own shell, which colour many such crystals, are missing.", "The onsets share the error of HSE06's gap. In our tests on seven magnetic oxides of Ti or V, HSE06's gap was 0.9 to 2.2 eV wider than the measured one.", "The remaining notes are on the crystal's structure and ground state.", "A real form can lie above another if it is made at high pressure or temperature. DFT can also misrank two forms, as r²SCAN puts rutile above anatase, and hcp Co above bcc.", "r²SCAN+U can choose the wrong magnetic order, or give one to a crystal that really has none.", "A U can give moments to a compound with one d electron that really has none, as it does the metal SrVO₃, and VO₂, whose ions really pair."], "caution": "Some of these results are doubtful; see the notes after them.", "values": {"refractive_index_at_long_wavelengths": 1.62, "electronic_permittivity": 2.62, "refractive_index_at_589_nm": 1.64, "refractive_index_at_589_nm_by_polarisation": {"across c": 1.6, "along c": 1.71}, "birefringence_at_long_wavelengths": 0.106, "birefringence_at_589_nm": 0.112, "abbe_number": 56, "onset_of_direct_absorption_at_1_per_μm_eV": 5.44, "onset_above_band_gap_eV": 1.06, "onset_of_direct_absorption_at_10_per_μm_eV": 7.3, "direct_absorption_at_589_nm_per_μm": 0, "efficiency_of_an_ideal_solar_cell_0.5_μm_thick_by_direct_absorption_percent": 0.0}, "structure": {"cell": {"a": 8.251, "c": 4.88}, "sites": [["Na", "4c", 0.1744, 0.6744, 0], ["V", "2a", 0, 0, 0.4469], ["P", "4c", 0.3707, 0.8707, 0.4607], ["O", "2a", 0, 0, 0.7727], ["O", "2b", 0.5, 0, 0.3385], ["O", "4c", 0.3719, 0.8719, 0.7658], ["O", "8d", 0.0772, 0.2127, 0.3236]], "relaxed_in": "r²SCAN+U (U = 1 eV on V)", "starting_structure": "a calculated one from the Materials Project"}, "ground_state": {"method": "r²SCAN+U", "program": "dft", "energy_above_hull_meV_per_atom": 48, "magnetic_order": "antiferromagnetic"}, "notes_on_the_results": {"notes": ["Every transition is moved up by 1.71 eV, which makes the least direct gap 4.37 eV, as in HSE06. That is also its band gap.", "The transition across r²SCAN+U's least direct gap, at M, is forbidden or nearly so: its Kane energy 2|p|²/m is under 0.01 eV. No transition at that point up to 3.0 eV higher has a mean Kane energy of 1 eV.", "Direct absorption that is under 1 per μm, but can still matter in a thick piece, begins at the least direct gap of 4.37 eV.", "Some polarisation reaches 1 per μm at 5.43 eV, but from 5.55 to 6.20 eV none does, and only at 6.25 eV do they all. By axis, it is first reached at 5.43 eV across c and 6.25 eV along c. In between, the strongest absorption falls back to 0.03 per μm, at 5.62 eV.", "Up to 11 eV, the mean ε₂, smoothed by 0.1 eV, has peaks of 3.6 at 7.6 eV, 3.1 at 8.4 eV, 2.3 at 9.0 eV and 2.7 at 9.7 eV.", "A weaker band lies below the main absorption, and the onset at 1 per μm may be either's.", "The remaining notes are on the crystal's structure and ground state.", "Another structure of this formula, one from the Materials Project in space group P2_1/c, lies 38 meV per atom below the crystal."]}, "run_times": {"this_property": ["HSE06 single point with band energies (26 atoms, 45 k-points, bands at 5 k-points, spin-polarised): 70 s on 16 vCPUs (AMD EPYC).", "r²SCAN+U single point with independent-particle optics (26 atoms, 128 k-points, 173 bands, k·p interpolation between the k-points, spin-polarised): 73 s on 16 vCPUs (AMD EPYC).", "r²SCAN+U single point with independent-particle optics (26 atoms, 128 k-points, 1 k-point for the optics, 50 empty bands, spin-polarised): 50 s on 16 vCPUs (AMD EPYC).", "Together these used 51 vCPU-minutes."]}}